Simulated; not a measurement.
{"formula": "Ti2Ga2Al", "space_group": "P4/m", "property": "plasma frequency and Fermi velocity", "method": {"name": "r²SCAN", "program": "The DFT code and BoltzTraP2 26.3.1", "known_error": "In our tests on 28 metals, its plasma frequencies missed the measured ones by 13% in the median and were mostly too high, most of all in the magnets Fe and FeSn, at 1.7 and 2.6 times the measured."}, "notes": ["BoltzTraP2 interpolated the bands from 496 irreducible k-points. The sums over the Fermi surface are at 300 K, without spin–orbit coupling. The plasma frequency is Drude's, unscreened. All electrons are taken to have one mean free path λ, which isn't calculated. Correlations that make electrons heavier are left out."], "structure": {"cell": {"a": 6.25, "c": 3.978}, "sites": [["Ti", "4j", 0.1963, 0.3773, 0], ["Ga", "4k", 0.1052, 0.6857, 0.5], ["Al", "1a", 0, 0, 0], ["Al", "1d", 0.5, 0.5, 0.5]], "relaxed_in": "r²SCAN", "starting_structure": "a calculated one from the Open Quantum Materials Database"}, "values": {"plasma_frequency_eV": 3.56, "rms_fermi_velocity_1e5_m_per_s": 3.67, "resistivity_times_mean_free_path_1e-16_ohm_m2": 15.3, "lowest_plasma_frequency_eV": 2.99, "highest_plasma_frequency_eV": 3.82, "resistivity_times_mean_free_path_along_best_axis_1e-16_ohm_m2": 14.4, "resistivity_times_mean_free_path_along_worst_axis_1e-16_ohm_m2": 17.8}, "ground_state": {"method": "r²SCAN", "program": "dft", "energy_above_hull_meV_per_atom": 8, "magnetic_order": "none"}, "notes_on_the_results": {"notes": ["The plasma frequency is 3.82 eV in the ab plane and 2.99 along c, with a root mean square of 3.56. On their own k-mesh, these sums have 0.56 states per eV and atom at the Fermi level.", "The resistivity times λ is 14.4 × 10⁻¹⁶ Ω m² in the ab plane and 17.8 along c, with a harmonic mean of 15.3."]}, "run_times": {"this_property": ["r²SCAN single point with band energies (10 atoms, 300 k-points, bands at 72 k-points): 14 s on 4 vCPUs (AMD EPYC).", "r²SCAN single point with band energies, 4 runs (10 atoms, 300 k-points): from 8 s (bands at 204 k-points) to 14 s (bands at 496 k-points) on 16 vCPUs (AMD EPYC), summing to 45 s.", "BoltzTraP2, band interpolation and Boltzmann transport, 3 runs (10 atoms, 5 bands): from 4 s (72 irreducible k-points) to 6 s (496 irreducible k-points) on 4 vCPUs (Intel Xeon), summing to 14 s.", "Together these used 14 vCPU-minutes."]}}